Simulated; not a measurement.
{"formula": "C7H5BiMoO2", "space_group": "C2/c", "property": "relaxed structure and formation energy", "method": {"name": "r²SCAN+rVV10", "program": "dft", "known_error": "On molecular and organic crystals with hydrogen in our tests, none with a Hubbard U, it put 14 formation energies 0.1 eV per atom below their measured enthalpies, and made volumes 5% too small, on average. Its competing phases and elements may have used any of our builds. Put on one zero, their energies agreed within 0.13 meV per atom in nine of ten, but about one magnetic run in fifty ended in another state."}, "notes": ["The values with spin–orbit coupling rest on a further run, with no atom moved. All the others leave it out.", "The hull is built from a list of measured and predicted phases of these elements, in the same method. Most of those were relaxed by a learned potential and then loosely by DFT, which in a few left the potential's cell as it was.", "In our tests the cohesive energies of 22 transition metals missed by 0.4 eV per atom on average, and a compound carries its elements' errors in proportion.", "Without spin–orbit coupling, which lowers free atoms of Tl, Pb, Bi and Po, the cohesive energy is too high.", "The formation energy leaves out zero-point energy, which matters with so much hydrogen.", "The cohesive energy is relative to free atoms, and not to free molecules.", "An organic compound can lie far above the hull and still keep, since its bonds change only over high barriers.", "The groups are judged by their atoms' distances, and leave out bonds to metals.", "A label such as H1 counts that element's sites, in the structure's order.", "Our list of phases has no other structure of this formula, so none was compared.", "With spin–orbit coupling a gap in r²SCAN+rVV10 is usually too narrow, so it needn't be nearer the real one than the gap without."], "caution": "Some of these results are doubtful; see the notes after them.", "values": {"formation_energy_eV_per_atom": -0.192, "energy_above_hull_meV_per_atom": 313, "cohesive_energy_eV_per_atom": 5.19, "band_gap_eV": 1.75, "gap_is_direct": false, "least_direct_gap_eV": 1.84, "density_g_per_cm3": 3.53, "volume_Å3_per_atom": 12.53, "magnetic_order": "none", "formation_energy_with_spin_orbit_eV_per_atom": -0.19, "band_gap_with_spin_orbit_eV": 1.64, "least_direct_gap_with_spin_orbit_eV": 1.72, "covalent_groups_of_non_metals_per_formula_unit": {"C5H5": 1, "CO": 2}, "dimensions_of_bonding": 0, "is_polar": false, "nearest_neighbours_Å": {"H–C": 1.08, "C–O": 1.16, "Mo–C": 1.96, "Bi–Bi": 2.86}, "neighbours": {"Mo": "7 C (2 at 1.96 and 5 at 2.30 to 2.38 Å, the nearest two 91° apart), 2 Bi at 2.87 and 2.96 Å and 1 Mo at 3.14 Å", "H1, H2, H3, H4 and H5": "1 C at 1.08 Å", "C1 and C5": "1 O at 1.16 Å, 1 Mo at 1.96 Å (O–C–Mo 172 to 175°) and 1 Bi at 2.91 to 3.11 Å", "C2, C3, C4, C6 and C7": "1 H at 1.08 Å, 2 C at 1.42 to 1.43 Å (C–C–C 108°) and 1 Mo at 2.30 to 2.38 Å", "Bi": "1 Bi at 2.86 Å, 2 Mo at 2.87 and 2.96 Å and 2 C at 2.91 and 3.11 Å [1 more C at 3.33 Å]", "O1 and O2": "1 C at 1.16 Å"}, "lowest_mixture_of_other_formulas": [{"formula": "CH4", "space_group": "I-43m", "share_of_atoms": 0.391, "formation_energy_eV_per_atom": -0.258, "structure_is_from": "the Materials Project"}, {"formula": "C", "share_of_atoms": 0.359}, {"formula": "MoO2", "space_group": "P2_1/c", "share_of_atoms": 0.188, "formation_energy_eV_per_atom": -2.156, "structure_is_from": "the Materials Project"}, {"formula": "Bi", "share_of_atoms": 0.062}], "energy_above_that_mixture_meV_per_atom": 313}, "structure": {"cell": {"a": 16.335, "b": 7.621, "c": 14.387, "beta": 116.43}, "sites": [["Mo", "8f", 0.1072, 0.2185, 0.3108], ["H", "8f", 0.0299, 0.4631, 0.6606], ["H", "8f", 0.1149, 0.2924, 0.1012], ["H", "8f", 0.1346, 0.3935, 0.8631], ["H", "8f", 0.2148, 0.0946, 0.5717], ["H", "8f", 0.2282, 0.2935, 0.7325], ["C", "8f", 0.0882, 0.2787, 0.4324], ["C", "8f", 0.0936, 0.474, 0.21], ["C", "8f", 0.1383, 0.3433, 0.1788], ["C", "8f", 0.1489, 0.4891, 0.8167], ["C", "8f", 0.1899, 0.0261, 0.3872], ["C", "8f", 0.2218, 0.3003, 0.2662], ["C", "8f", 0.2289, 0.4049, 0.3516], ["Bi", "8f", 0.0121, 0.0433, 0.6574], ["O", "8f", 0.0826, 0.3321, 0.5052], ["O", "8f", 0.2437, 0.0799, 0.933]], "relaxed_in": "r²SCAN+rVV10", "before_relaxation": {"source": "a measured one from the Crystallography Open Database", "space_group": "C2/c", "cell": {"a": 16.587, "b": 7.668, "c": 14.38, "beta": 115.27}, "sites": [["Mo", "8f", 0.1044, 0.2118, 0.3086], ["H", "8f", 0.0404, 0.483, 0.669], ["H", "8f", 0.1161, 0.2852, 0.1118], ["H", "8f", 0.1344, 0.4187, 0.8532], ["H", "8f", 0.2296, 0.1085, 0.5871], ["H", "8f", 0.2412, 0.294, 0.7362], ["C", "8f", 0.0866, 0.2751, 0.4319], ["C", "8f", 0.0945, 0.4642, 0.2098], ["C", "8f", 0.1371, 0.3333, 0.1774], ["C", "8f", 0.1473, 0.4995, 0.8133], ["C", "8f", 0.1861, 0.019, 0.386], ["C", "8f", 0.2176, 0.2889, 0.2631], ["C", "8f", 0.224, 0.3932, 0.3472], ["Bi", "8f", 0.013, 0.0479, 0.6579], ["O", "8f", 0.0819, 0.3273, 0.505], ["O", "8f", 0.2394, 0.0802, 0.9324]]}}, "measured": ["Measured at 123 K: a = 16.587 Å, b = 7.668 Å, c = 14.380 Å and β = 115.27° (Fleischmann et al., Dalton transactions, 2016; COD 7039980). The relaxed volume is 3.0% smaller. In the measured cell, the relaxed fractional coordinates put every atom but H within 0.12 Å of its measured place, and every H within 0.28 Å. A measured place of H is often rough, above all where it was found with X-rays, which hardly see H and put it too near the atom that it is bonded to."], "notes_on_the_results": {"notes": ["DFT reaches this structure both by itself and after a learned potential has taken the relaxation's first steps. No distortion of lower symmetry was looked for, except any that an order of spins or orbitals brings, so the crystal may be unstable against one.", "The strongest bonds, judged by their lengths, form separate Mo₂H₁₀C₁₄Bi₂O₄ groups, and the shortest contact between those is H–C at 2.55 Å. Between atoms other than H it is C–O at 3.07 Å.", "The formation energy is relative to bcc Mo, H₂ molecules, graphite, rhombohedral Bi and O₂ molecules.", "No moments survive from a start with parallel spins.", "The band gap is indirect, from Γ to a point near k = (0, 0.53, 0). The least direct gap lies at a point near k = (0, 0.52, 0). Here k is in the reciprocal axes of the conventional cell.", "Its band edges weren't searched for again with spin–orbit coupling, so its gap with that may be too wide.", "In our tests on crystals of molecules, so narrow a gap in r²SCAN+rVV10 was typically 25 to 40% narrower than HSE06's."]}, "run_times": {"relaxation_and_ground_state": ["The learned potential PET-MAD, first guess at the structure, which DFT may not use (64 atoms): 33 s on 4 vCPUs (AMD EPYC).", "r²SCAN+rVV10 single point, 3 runs (64 atoms): from 17 s (12 k-points) to 38 s (15 k-points, spin-polarised) on 16 vCPUs (Intel Xeon), summing to 79 s.", "r²SCAN+rVV10 relaxation, 4 runs (64 atoms): from 28 s (15 k-points, 13 steps) to 36 s (60 k-points, 2 steps) on 16 vCPUs, summing to 2.2 min.", "r²SCAN+rVV10 single point with band energies, 3 runs (64 atoms, 12 k-points): from 19 s (bands at 17 k-points) to 69 s (bands at 62 k-points) on 16 vCPUs (Intel Xeon), summing to 2.5 min.", "r²SCAN+rVV10+SOC single point with band energies (64 atoms, 12 k-points, bands at 10 k-points): 30 s on 16 vCPUs (AMD EPYC).", "Together these used 1.8 vCPU-hours."]}}